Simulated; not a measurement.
{"formula": "MgRhPt6", "space_group": "P4/mmm", "property": "magnetic ground state among collinear orders", "method": {"name": "r²SCAN", "program": "dft", "known_error": "On metals with no moment on V to Ni or in an f shell in our tests, it told rightly whether a magnet has a net moment or is an antiferromagnet in 4 of 7, gave moments to 7 of 18 that have no magnetic order, and made weak magnets' moments several times too large. Its competing phases and elements may have used any of our builds. Put on one zero, their energies agreed within 0.13 meV per atom in nine of ten, but about one magnetic run in fifty ended in another state."}, "notes": ["The moments are spins alone, and a site's is that within a sphere whose radius is about 0.4 of its atom's shortest bond.", "A label such as Pt1 counts that element's sites, in the structure's order.", "The values with spin–orbit coupling rest on a further run, with no atom moved and the spins started along c. All the others leave it out.", "The magnetic orders were compared without spin–orbit coupling, which is strong on Rh, and can change which is lowest.", "r²SCAN can give a metal moments that are too large, or that the real one lacks, and can choose the wrong order."], "caution": "Some of these results are doubtful; see the notes after them.", "values": {"magnetic_order": "ferromagnetic", "kind_of_order_is_decided_in_this_method": true, "net_moment_μB_per_formula_unit": 2.32, "magnetisation_T": 0.22, "site_moments_μB": {"Rh": 0.99, "Pt1": 0.23, "Pt2": 0.24}, "spin_polarisation_at_fermi_level_percent": -16, "with_spin_orbit": {"sizes_of_spin_moments_μB": {"Rh": 0.85, "Pt": 0.21}, "net_spin_moment_μB_per_formula_unit": 2.04}, "without_it_on_the_same_k_points": {"sizes_of_spin_moments_μB": {"Rh": 1.0, "Pt": 0.26}, "net_spin_moment_μB_per_formula_unit": 2.46}, "list_of_orders": [{"order": "parallel spins", "energy_meV_per_magnetic_atom": 0}, {"order": "spins opposed in all of the Rh–Rh pairs at 3.95 Å and none at 5.53 Å", "energy_meV_per_magnetic_atom": 26}, {"order": "spins opposed in half of the Rh–Rh pairs at 3.95 Å and none at 5.53 Å", "energy_meV_per_magnetic_atom": 35}, {"order": "spins opposed in none of the Rh–Rh pairs at 3.95 Å and all at 5.53 Å", "energy_meV_per_magnetic_atom": 40}]}, "structure": {"cell": {"a": 5.533, "c": 3.948}, "sites": [["Mg", "1a", 0, 0, 0], ["Rh", "1c", 0.5, 0.5, 0], ["Pt", "2f", 0, 0.5, 0], ["Pt", "4k", 0.2515, 0.2515, 0.5]], "relaxed_in": "r²SCAN", "starting_structure": "a calculated one from the Alexandria database"}, "ground_state": {"method": "r²SCAN", "program": "dft", "energy_above_hull_meV_per_atom": 32}, "notes_on_the_results": {"notes": ["By their coarse meshes of k-points, the list's energies can be several meV off.", "The polarisation is averaged over about 0.1 eV, and is negative since it favours the minority spin.", "This is the lowest state found from eight collinear starts. The list's distances and energies, per Rh, are from rougher runs with fewer k-points, on the structure relaxed from parallel spins. With the two compared states relaxed and with the full k-points, the best other state lies 16.7 meV per Rh higher. The list leaves out further states, from +42 up."]}}